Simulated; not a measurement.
{"formula": "La3IrSb", "space_group": "Pnma", "property": "orbital make-up of the electronic states", "method": {"name": "r²SCAN+rVV10, with Löwdin's projections of the states", "program": "our DFT code", "known_error": "In our tests on 61 crystals, our DFT code and VASP agreed within 0.05 eV on a centre and 1 point on a share nine times in ten, but another choice of orbitals often changes a share by 10 to 60% of itself, and typically moves a centre by 0.1 eV, or by 0.3 for an early metal's d and 0.7 for a metal's p."}, "notes": ["Our DFT code projects the states on free atoms' orbitals, made orthogonal by Löwdin's method, and our own script averages over energy, so counts and shares are approximate.", "A shell's centre is the mean energy of the middle 80% of its filled states, over all its element's atoms, and its marks are the means around their 10% and 90% points. Its count includes its share of the bonds, so a formally empty shell has one too.", "Energies are from the Fermi level, and states are counted down to −12 eV, or −17 for La 5d, Sb 5s and Sb 5p. A shell may have gaps between its marks, so its centre is a mean and needn't be a level. Weight in a distant band can pull a mark far out, and the centre too.", "Densities of states are of both spins, and are converged to about 5%, except beside narrow peaks and in dips. Those at the Fermi level are averaged over about 0.1 eV, so beside a steep edge they take in its tail.", "The rest of the states lies in shells that aren't named, such as most elements' outer s, or in no orbital, as between the atoms. Most metals' empty p shells aren't projected on, so their neighbours' counts and shares take in part of that weight.", "The d shell of La is wide enough to take in part of the neighbours' states, so its weight in the filled states and at the Fermi level can be too high.", "The f shell of La is empty in the free atom, so its count is mixed in from other states, and its weight in the filled states and at the Fermi level depends much on the projection.", "These states are calculated without spin–orbit coupling, which would split Ir 5d and Sb 5p."], "caution": "The crystal's structure or ground state is in some doubt; see the notes after the results.", "structure": {"cell": {"a": 8.498, "b": 4.387, "c": 16.625}, "sites": [["La", "4c", 0.0123, 0.25, 0.0974], ["La", "4c", 0.156, 0.25, 0.7032], ["La", "4c", 0.3494, 0.25, 0.9544], ["Ir", "4c", 0.2788, 0.25, 0.5435], ["Sb", "4c", 0.1366, 0.25, 0.2988]], "relaxed_in": "r²SCAN+rVV10", "starting_structure": "a calculated one from the Alexandria database"}, "values": {"filled_shells": {"La 5d": {"electrons_per_atom": 2.1, "centre_eV": -2.18, "lower_mark_eV": -4.4, "upper_mark_eV": -0.3}, "La 4f": {"electrons_per_atom": 0.2, "centre_eV": -2.09, "lower_mark_eV": -3.3, "upper_mark_eV": -0.3}, "Ir 5d": {"electrons_per_atom": 8.0, "centre_eV": -2.75, "lower_mark_eV": -3.3, "upper_mark_eV": -2.2}, "Sb 5s": {"electrons_per_atom": 1.5, "centre_eV": -9.2, "lower_mark_eV": -9.4, "upper_mark_eV": -8.6}, "Sb 5p": {"electrons_per_atom": 3.7, "centre_eV": -2.41, "lower_mark_eV": -3.5, "upper_mark_eV": -1.5}}, "states_at_the_fermi_level_per_eV_per_atom": 0.54, "mean_states_per_eV_per_atom_in_ranges_from_the_fermi_level": {"−1.5 to 0 eV": 0.42, "−0.3 to 0 eV": 0.71, "0 to 0.3 eV": 0.68, "0 to 1.5 eV": 1.04}, "shares_at_the_fermi_level_percent": {"La 5d": 68, "La 4f": 6, "Ir 5d": 5, "Sb 5p": 3, "the rest": 17}, "states_at_the_fermi_level_per_eV_per_atom_of_its_element": {"La 5d": 0.62, "La 4f": 0.056, "Ir 5d": 0.14, "Sb 5s": 0.011, "Sb 5p": 0.094}}, "ground_state": {"method": "r²SCAN+rVV10", "program": "our DFT code", "energy_above_hull_meV_per_atom": 32, "magnetic_order": "ferromagnetic", "kind_of_order_is_decided_in_this_method": false}, "notes_on_the_results": {"notes": ["Within 1.5 eV of the Fermi level the density of states, per eV and atom and averaged over about 0.1 eV, is highest (1.36) at +1.40 eV. Within 1.5 eV of the Fermi level it is lowest (0.10) at −1.25 eV.", "The remaining notes are on the crystal's structure and ground state.", "Started from a learned potential's guess instead, DFT relaxes the crystal into another form, with space group Pnma and 30.37 Å³ per atom, which is 32 meV per atom lower.", "The crystal lies 32 meV per atom above another structure of this formula, one built by analogy with a form of La₃IrBi, in space group Pnma too but with its atoms arranged differently.", "The magnetic order is undecided, since a rougher run with opposed spins, which are slight within the atomic spheres, ended near or below parallel spins and wasn't followed up. DFT often gives a metal weak moments that the real one lacks, so this one's may not be real."]}, "run_times": {"this_property": ["Our DFT code, r²SCAN+rVV10 single point with density of states (20 atoms, 120 k-points, 480-point k-mesh for the density of states, spin-polarised): 5.1 min on 16 vCPUs (AMD EPYC)."]}}